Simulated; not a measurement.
{"formula": "Fe2Pt9Ag", "space_group": "P4/mmm", "property": "magnetocrystalline anisotropy and orbital moments", "method": {"name": "r²SCAN with spin–orbit coupling, in the projected form, by second variation, summed by tetrahedra", "program": "dft", "known_error": "On 20 ferromagnetic metals in our tests, given their measured structures and orders, it had the measured easy direction for 16 and the anisotropy constant within a factor of two for 10, but another order can reverse its sign. r²SCAN has no unique form for spins that can tilt. On 60 random magnets with small cells, in the DFT code but with smearing, older PAW data and coarser k-meshes, the spin–orbit part in its multicollinear form, which we trust less, differed from the projected form's by a median of 21%, and had the other sign for 6. In the projected form, second variation came within 10% of self-consistent runs for 56 of the 58 of those that had both."}, "notes": ["With so heavy an element, second variation can be a third off a self-consistent result.", "The anisotropy is for 0 K, and includes the dipolar energy. We haven't tested the orbital moments against measurements.", "An element's sites are numbered as they come in the structure.", "The remaining notes are on the crystal's structure and ground state.", "r²SCAN puts the magnetic metals Cr, Fe and Co too low in energy beside many of their compounds, so one that has been made can seem unstable, most of all where that element is among its competing phases.", "r²SCAN can give a metal moments that are too large, or that the real one lacks, and can choose the wrong order."], "values": {"anisotropy_constant_MJ_per_m3": -1.78, "anisotropy_energy_meV_per_magnetic_atom": -1.0, "easy_plane_at_right_angles_to": "c", "direction_is_clear_of_the_k_point_error": true, "field_that_turns_it_out_of_the_plane_T": 7.1, "spin_magnetisation_T": 0.63, "orbital_moments_μB": {"spins along c": {"Fe": 0.073, "Pt1": 0.075, "Pt2": 0.073, "Pt3": 0.069, "Pt4": 0.057}, "spins along [110]": {"Fe": 0.068, "Pt1": 0.065, "Pt2": 0.077, "Pt3": 0.057, "Pt4": 0.068}}}, "structure": {"cell": {"a": 3.918, "c": 11.723}, "sites": [["Fe", "2g", 0, 0, 0.3314], ["Pt", "1c", 0.5, 0.5, 0], ["Pt", "2e", 0, 0.5, 0.5], ["Pt", "2h", 0.5, 0.5, 0.3375], ["Pt", "4i", 0, 0.5, 0.1756], ["Ag", "1a", 0, 0, 0]], "relaxed_in": "r²SCAN", "starting_structure": "a calculated one from the Alexandria database"}, "ground_state": {"method": "r²SCAN", "program": "dft", "energy_above_hull_meV_per_atom": 20, "magnetic_order": "ferromagnetic"}, "notes_on_the_results": {"notes": ["Spin–orbit coupling is added to the collinear state by second variation. In r²SCAN the spin moments within atomic spheres are Fe 3.56, Pt1 0.23, Pt2 0.39, Pt3 0.35, Pt4 0.31 μB. The magnetic atoms are taken to be those of Fe.", "The spins lie in the plane at right angles to c. Along c they cost 1.00 meV per magnetic atom more, so K = −1.78 MJ/m³, to within about 0.13 from the k-points and how they are summed.", "In meV per magnetic atom, the energy along [110] less that along c is made of −0.83 from spin–orbit coupling in second variation with smearing, −0.14 from removing the smearing and −0.03 from the dipolar fields between the atoms (without a sample's shape). Half the change in each element's spin–orbit energy is Fe +0.03, Pt −0.59, Ag +0.01. That splits what two elements cause together equally between them, and would add up to the first part if second order were exact. Here the shares add up to −0.55, which is far from it, so they are at best a rough guide to which element causes the anisotropy.", "Orbital moments are means over a site's atoms, projected on orthogonalised (Löwdin) atomic orbitals, in second variation, and positive where parallel to the atom's spin.", "As a magnet it has no easy axis, and so no magnetic hardness.", "The dipolar part is summed over the spin density of the run without spin–orbit coupling. It leaves out each atom's field on itself, taking an atom to be all the points that lie nearest to it.", "In its projected form, r²SCAN sees the spin density only along the direction that is being tested, so a tilt of the spins away from that direction has no exchange field.", "The finest k-mesh has 5,400 points. The directions' energies are summed on it by tetrahedra, which have no smearing but converge more slowly with the k-mesh. The density, the spin and orbital moments and the elements' shares have a Gaussian smearing of 0.1 eV. The PAW data and the cutoff, of 627 eV, are the defaults of the DFT code."]}, "run_times": {"this_property": ["r²SCAN single point (12 atoms, 200 k-points, spin-polarised): 45 s on 4 vCPUs (Intel Xeon).", "NumPy and SciPy, dipolar sum over the spin density: 10 s on 4 vCPUs (Intel Xeon).", "r²SCAN single point with force-theorem magnetic anisotropy, continued from the converged state, 2 runs (12 atoms, 200 k-points, spin-polarised): 5.0 min (1,600-point k-mesh for the non-self-consistent bands) and 12 min (5,400-point k-mesh for the non-self-consistent bands) on 4 vCPUs (Intel Xeon).", "Together these used 71 vCPU-minutes."]}}